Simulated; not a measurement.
{"formula": "HfCrP", "space_group": "Pnma", "property": "orbital make-up of the electronic states", "method": {"name": "r²SCAN, with Löwdin's projections of the states", "program": "our DFT code", "known_error": "In our tests on 61 crystals, our DFT code and VASP agreed within 0.05 eV on a centre and 1 point on a share nine times in ten, but another choice of orbitals often changes a share by 10 to 60% of itself, and typically moves a centre by 0.1 eV, or by 0.3 for an early metal's d and 0.7 for a metal's p."}, "notes": ["Our DFT code projects the states on free atoms' orbitals, made orthogonal by Löwdin's method, and our own script averages over energy, so counts and shares are approximate.", "A shell's centre is the mean energy of the middle 80% of its filled states, over all its element's atoms, and its marks are the means around their 10% and 90% points. Its count includes its share of the bonds, so a formally empty shell has one too.", "Energies are from the Fermi level, and states are counted down to −17 eV. A shell may have gaps between its marks, so its centre is a mean and needn't be a level. Weight in a distant band can pull a mark far out, and the centre too.", "Densities of states are of both spins, and are converged to about 5%, except beside narrow peaks and in dips. Those at the Fermi level are averaged over about 0.1 eV, so beside a steep edge they take in its tail.", "The rest of the states lies in shells that aren't named, such as most elements' outer s, or in no orbital, as between the atoms. Most metals' empty p shells aren't projected on, so their neighbours' counts and shares take in part of that weight.", "These states are calculated without spin–orbit coupling, which would split Hf 5d.", "The remaining notes are on the crystal's structure and ground state.", "r²SCAN puts the magnetic metals Cr, Fe and Co too low in energy beside many of their compounds, so one that has been made can seem unstable, most of all where that element is among its competing phases.", "r²SCAN can give a metal moments that are too large, or that the real one lacks, and can choose the wrong order."], "values": {"filled_shells": {"Hf 5d": {"electrons_per_atom": 3.3, "centre_eV": -3.08, "lower_mark_eV": null, "upper_mark_eV": -0.7}, "Cr 3d": {"electrons_per_atom": 5.2, "centre_eV": -2.37, "lower_mark_eV": -5.4, "upper_mark_eV": -0.8}, "P 3p": {"electrons_per_atom": 3.7, "centre_eV": -5.09, "lower_mark_eV": -6.8, "upper_mark_eV": -2.9}}, "states_at_the_fermi_level_per_eV_per_atom": 0.25, "mean_states_per_eV_per_atom_in_ranges_from_the_fermi_level": {"−1.5 to 0 eV": 0.58, "−0.3 to 0 eV": 0.33, "0 to 0.3 eV": 0.32, "0 to 1.5 eV": 0.63}, "shares_at_the_fermi_level_percent": {"Cr 3d": 50, "Hf 5d": 36, "P 3p": 6, "the rest": 8}, "states_at_the_fermi_level_per_eV_per_atom_of_its_element": {"Hf 5d": 0.27, "Cr 3d": 0.38, "P 3p": 0.043}}, "structure": {"cell": {"a": 6.36, "b": 3.693, "c": 7.58}, "sites": [["Hf", "4c", 0.0289, 0.25, 0.173], ["Cr", "4c", 0.1379, 0.25, 0.5568], ["P", "4c", 0.2665, 0.25, 0.865]], "relaxed_in": "r²SCAN", "starting_structure": "a calculated one from the Materials Cloud three-dimensional crystals database, as copied in the data set Massive Atomic Diversity"}, "ground_state": {"method": "r²SCAN", "program": "our DFT code", "energy_above_hull_meV_per_atom": 11, "magnetic_order": "antiferromagnetic"}, "notes_on_the_results": {"notes": ["Part of Hf 5d lies far down, among the s bands, which pull its lower mark down to −8.4 eV, so that isn't given as a value.", "Within 1.5 eV of the Fermi level the density of states, per eV and atom and averaged over about 0.1 eV, is highest (0.98) at +0.45 eV. It stays above half of that from +0.23 to +0.97 eV. Within 1.5 eV of the Fermi level it is lowest (0.23) at +0.05 eV."]}, "run_times": {"this_property": ["Our DFT code, r²SCAN single point with density of states (12 atoms, 300 k-points, 1,782-point k-mesh for the density of states, spin-polarised): 3.2 min on 16 vCPUs (Intel Xeon)."]}}